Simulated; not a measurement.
{"fragment": "TiI", "formula": "TiI", "face": "Ti₅Si₃(0001)", "about": "Part of a network of reactions for the thermal atomic layer deposition of Ti5Si3 on itself. The slab was cut from the crystal at rev-vdW-DF2's lattice (a = 7.444, c = 5.105 Å), and is 7.7 Å thick, with its lowest 53% of atoms held and Si and Ti outermost. In rev-vdW-DF2 it had the lowest surface energy of 13 endings of 3 low-index faces that aren't polar, each in its smallest cell, at chemical potentials midway between those of the film's equilibria with its two neighbouring solids. It's a magnet in rev-vdW-DF2, with up to 0.3 μB on an atom, and the learned potentials that proposed its structures take no spin. In rev-vdW-DF2's tests of this slab with Cl, CO and an adatom, a finer k-mesh than the energies' moved an energy of adsorption by up to 0.005 eV (0.2%), and more held layers by 0.08 eV (3.8%), where the percentages are of those energies' mean size. The moments lie in the slab's held underside, and the calculated crystal has none. They vary by a few μB a cell with the method and the k-mesh, at little cost in energy. r²SCAN+rVV10 would make the clean slab a stronger magnet, and 10 meV an atom lower than without spin, but that state isn't used.", "method": "Plane-wave PAW DFT. rev-vdW-DF2 made the structures and vibrations, from starts that learned potentials proposed, and r²SCAN+rVV10, optB88-vdW and RPBE are single points on those structures. optB88-vdW is close kin to rev-vdW-DF2, so their agreement shows little, and RPBE has no dispersion, so it binds large fragments too weakly. A star marks what is adsorbed. Each fragment is alone in its cell on a clean face, where a film that grows is crowded and rough. Energies are electronic, with no zero-point energy unless they say so. The slab is Ti54Si36, with its lowest 48 atoms held, in a cell of 1.44 nm² by 25 Å, with a dipole correction. Its k-mesh is 2×2 shifted for structures and 3×3 shifted for energies, which are extrapolated from a Gaussian smearing of 0.2 eV. Each energy had a search for lower electronic states. rev-vdW-DF2's also tested for a magnet, and the other methods have spin only where it found one. Free molecules and solids were relaxed in rev-vdW-DF2 too, in cells and meshes of their own, and each method has one cutoff for them and the slab. Atoms count as bonded within 1.22 times the sum of their covalent radii plus 0.1 Å, and hollows of different stacking aren't told apart. Wavenumbers are with the slab held still, so by the reduced mass the stretch of a bond to one of its atoms is too low, by up to about half where that atom is much the lighter.", "search": "The learned potential PET-MAD relaxed 40 starts, which were made by docking it at random sites. It then tried 16 changes to the lowest. Another learned potential relaxed 48 more starts. DFT relaxed 4 of the proposed structures.", "known_errors": ["Against 9 binding energies of H, O and small molecules on Ru, Rh and Ir, derived from measurements, the mean absolute error was 0.33 eV (29% of the mean size) in rev-vdW-DF2, 0.49 (43%) in r²SCAN+rVV10, 0.33 (29%) in optB88-vdW and 0.29 (25%) in RPBE. In rev-vdW-DF2, all of them were too strong. RPBE's error is mostly that of NH₃ and two alkanes, which it binds too weakly or not at all. In rev-vdW-DF2, 7 differences between them of over 0.2 eV (0.61 on average) were 25% off, and 100% had the right sign. So rev-vdW-DF2 missed our pass mark (0.2 eV and 25%, with differences under 50% off and 85% right in sign). Trends between faces are barely tested. No measured case had a halogen, a precursor or a large ligand, or was on Mo or a compound.", "In all 26 whole reactions that were checked against tabulated enthalpies (of metal halides, carbonyls and RuO₄), all four methods put the way from the gaseous precursor to the film too far uphill, by a mean 1.6 to 1.9 eV a molecule (47% to 57% of the mean size). Their spread doesn't show this error, and how it's shared among the steps is unknown.", "A random 75 early fragments were searched again, about three times as hard and from another seed. In rev-vdW-DF2 that found a state over 0.1 eV lower (3% of a mean formation energy) in 6 of them, by at most 0.8 eV. The larger ones among them had had about 50 to 65 starts on PET-MAD, where later ones have 112."], "first_starts_that_became_something_else_on_PET-MAD": {"Ti* + I*": 3}, "formation_energy_eV": {"reaction": "Ti(solid) + HI(g) → TiI* + 0.5 H2(g)", "rev-vdW-DF2": -2.55, "r²SCAN+rVV10": -2.68, "optB88-vdW": -2.58, "RPBE": -2.19, "range": "0.49 eV, 20% of their mean size (0.13 eV without RPBE)", "signs": "agree"}, "in_rev-vdW-DF2": {"bonded": "Ti to 3 Si and 4 Ti; I to 1 Ti", "bonds_to_the_slab_Å": {"Ti1–Ti(s)": [2.55, 3.01, 3.23, 3.24], "Ti1–Si(s)": [2.6, 2.61, 2.64], "I2–Ti(s)": [2.89]}, "own_bonds_Å": {"Ti1–I2": 2.77}, "bader_charge_e": 0.45, "bader_charges_e": {"Ti1": 1.03, "I2": -0.58}, "work_function_eV": {"clean": 4.54, "with_it": 4.49}, "d_band_centre_of_the_bonded_atoms_when_clean_eV": 1.02, "moment_of_the_cell_μB": {"clean": 2.07, "with_it": 5.14}, "largest_move_of_a_slab_atom_Å": 0.17, "wavenumbers_cm-1": "32 54 94 159 195 244", "poses_and_their_eV_above_it_on_the_structures_mesh": [["Ti to 3 Si and 4 Ti; I to 1 Ti", 0.0], ["Ti to 3 Si and 4 Ti", 0.25]], "structure_Å": "Ti1 0.00 0.00 1.26; I2 -0.33 -2.25 2.83; Ti(s) 0.05 0.11 -1.29; Ti(s) -2.12 1.95 -0.20; Ti(s) 2.69 1.04 -0.21; Ti(s) -0.48 -2.67 -0.03; Si(s) -2.12 -0.69 -0.07; Si(s) 0.38 2.35 0.12; Si(s) 1.84 -1.33 -0.02"}, "doubts": ["Some of these results are doubtful; see the notes after them."], "notes_on_the_results": {"doubts": ["It has no spin in r²SCAN+rVV10, which would make the slab a stronger magnet. Its energy includes rev-vdW-DF2's change with spin less the clean slab's, of -0.07 eV.", "In DFT 1 of its 4 starts didn't stay whole, and the lowest of those became Ti* + I*, so this minimum may be a high and short-lived one, whose energy is no guide to how strongly the face binds it."]}, "run_times": ["a search for a fragment's poses with the learned potential PET-MAD (92 atoms): 239 s on 16 vCPUs (Intel Xeon).", "relaxations with a learned potential, and not DFT (92 atoms): 5 s on one shared H100.", "rev-vdW-DF2 relaxation of a slab, 5 runs (90 to 92 atoms): 360 to 1,041 s each on 16 vCPUs (AMD EPYC, Intel Xeon).", "rev-vdW-DF2 single point on a slab, with a search for lower electronic states, 5 runs (90 to 92 atoms): 38 to 9,352 s each on 16 vCPUs (AMD EPYC, Intel Xeon).", "r²SCAN+rVV10 single point on a slab, with a search for lower electronic states, 2 runs (90 to 92 atoms): 334 to 703 s each on 16 vCPUs (Intel Xeon).", "optB88-vdW single point on a slab, with a search for lower electronic states, 2 runs (90 to 92 atoms): 889 to 1,342 s each on 16 vCPUs (AMD EPYC, Intel Xeon).", "RPBE single point on a slab, with a search for lower electronic states, 2 runs (90 to 92 atoms): 398 to 1,175 s each on 16 vCPUs (AMD EPYC).", "rev-vdW-DF2 force constants of an adsorbate by finite differences in the DFT code (92 atoms): 948 s on 16 vCPUs (Intel Xeon)."]}